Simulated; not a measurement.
{"series": "Wurtzites with 1 B on cation sites, in a cell of 48 formula units, stress-free", "what_changes": "the host", "about": "These values are gathered from the members' own records, and the series may have further members that aren't given here. A pair of members is compared in the methods that have both. The methods disagree on it if two put it in opposite orders, each by more than any stated margin, and it's otherwise too close to tell if one is within that margin. Signs are counted likewise. A percentage is null where the mean size is within the margin. Agreement between methods doesn't show that they're right.", "quantities": [{"quantity": "the rock salt phase's energy over the wurtzite phase's, in meV per formula unit", "methods_and_checks": ["DFT, from structures that the learned potential PET-MAD proposed. Each semilocal functional has its own relaxations, and any other method is a single point on those of r²SCAN+rVV10. Rock salt's cations are always quasi-random. The nearest checks against measurements follow, for r²SCAN+rVV10. The dopant's share past which rock salt is lower than wurtzite, against where it first appears in films: 33% off on 4 values (mark 25%). This missed our marks. It's 49% against 35 to 40% in AlScN, 37% against 58% in ZnMgO, and 19% against 30% in AlCrN."], "members": [{"member": "AlN", "r²SCAN+rVV10": 325.7, "r²SCAN": 365.0, "PBEsol": 236.5, "LDA": 223.9, "HSE06": 316.2}, {"member": "GaN", "r²SCAN+rVV10": 886.9, "r²SCAN": 938.2, "PBEsol": 855.0, "LDA": 877.5, "HSE06": 946.8}, {"member": "Al0.75Sc0.25N", "r²SCAN+rVV10": 165.9, "r²SCAN": 207.9, "PBEsol": 87.9, "LDA": 68.6, "HSE06": 169.5}, {"member": "Al0.67Sc0.33N", "r²SCAN+rVV10": 111.9, "r²SCAN": 155.2, "PBEsol": 38.8, "LDA": 17.0, "HSE06": 119.3}, {"member": "Ga0.75Sc0.25N", "r²SCAN+rVV10": 464.0, "r²SCAN": 516.1, "PBEsol": 439.9, "LDA": 438.3, "HSE06": 524.7}], "agreement": {"margin": 2.0, "all methods": {"on_each_member's_sign": {"agree": 5, "disagree": 0}, "on_each_pair's_order": {"agree": 10, "disagree": 0}}, "r²SCAN against r²SCAN+rVV10": {"on_each_member's_sign": {"agree": 5, "disagree": 0}, "on_each_pair's_order": {"agree": 10, "disagree": 0}, "mean_difference": 45.6, "mean_absolute_difference_as_percent_of_the_mean_size": 11.7, "mean_absolute_difference_in_changes_between_members_as_percent_of_their_mean_size": 1.9}, "PBEsol against r²SCAN+rVV10": {"on_each_member's_sign": {"agree": 5, "disagree": 0}, "on_each_pair's_order": {"agree": 10, "disagree": 0}, "mean_difference": -59.3, "mean_absolute_difference_as_percent_of_the_mean_size": 15.2, "mean_absolute_difference_in_changes_between_members_as_percent_of_their_mean_size": 9.5}, "LDA against r²SCAN+rVV10": {"on_each_member's_sign": {"agree": 5, "disagree": 0}, "on_each_pair's_order": {"agree": 10, "disagree": 0}, "mean_difference": -65.8, "mean_absolute_difference_as_percent_of_the_mean_size": 16.8, "mean_absolute_difference_in_changes_between_members_as_percent_of_their_mean_size": 13.9}, "HSE06 against r²SCAN+rVV10": {"on_each_member's_sign": {"agree": 5, "disagree": 0}, "on_each_pair's_order": {"agree": 10, "disagree": 0}, "mean_difference": 24.4, "mean_absolute_difference_as_percent_of_the_mean_size": 7.2, "mean_absolute_difference_in_changes_between_members_as_percent_of_their_mean_size": 10.6}}}, {"quantity": "the wurtzite phase's gap, in eV", "methods_and_checks": ["DFT, from structures that the learned potential PET-MAD proposed. Each semilocal functional has its own relaxations, and any other method is a single point on those of r²SCAN+rVV10. The gap counts a defect's level. The nearest checks against measurements follow. The HSE06 gap, against AlScN, AlBN, AlYN and ZnMgO films: 12% off on 13 values (mark 10%); the changes are 39% off; 7 of 8 go the right way. This missed our marks."], "members": [{"member": "AlN", "r²SCAN+rVV10": 4.9, "r²SCAN": 4.91, "PBEsol": 4.12, "LDA": 4.42, "HSE06": 5.64}, {"member": "GaN", "r²SCAN+rVV10": 2.42, "r²SCAN": 2.41, "PBEsol": 1.94, "LDA": 2.18, "HSE06": 3.32}, {"member": "Al0.75Sc0.25N", "r²SCAN+rVV10": 3.79, "r²SCAN": 3.82, "PBEsol": 3.31, "LDA": 3.27, "HSE06": 4.7}, {"member": "Al0.67Sc0.33N", "r²SCAN+rVV10": 3.25, "r²SCAN": 3.27, "PBEsol": 2.84, "LDA": 2.81, "HSE06": 4.1}, {"member": "Ga0.75Sc0.25N", "r²SCAN+rVV10": 2.85, "r²SCAN": 2.86, "PBEsol": 2.41, "LDA": 2.62, "HSE06": 3.68}], "agreement": {"margin": 0.03, "all methods": {"on_each_member's_sign": {"agree": 5, "disagree": 0}, "on_each_pair's_order": {"agree": 10, "disagree": 0}}, "r²SCAN against r²SCAN+rVV10": {"on_each_member's_sign": {"agree": 5, "disagree": 0}, "on_each_pair's_order": {"agree": 10, "disagree": 0}, "mean_difference": 0.012, "mean_absolute_difference_as_percent_of_the_mean_size": 0.5, "mean_absolute_difference_in_changes_between_members_as_percent_of_their_mean_size": 1.5}, "PBEsol against r²SCAN+rVV10": {"on_each_member's_sign": {"agree": 5, "disagree": 0}, "on_each_pair's_order": {"agree": 10, "disagree": 0}, "mean_difference": -0.518, "mean_absolute_difference_as_percent_of_the_mean_size": 15.0, "mean_absolute_difference_in_changes_between_members_as_percent_of_their_mean_size": 13.2}, "LDA against r²SCAN+rVV10": {"on_each_member's_sign": {"agree": 5, "disagree": 0}, "on_each_pair's_order": {"agree": 10, "disagree": 0}, "mean_difference": -0.382, "mean_absolute_difference_as_percent_of_the_mean_size": 11.1, "mean_absolute_difference_in_changes_between_members_as_percent_of_their_mean_size": 13.9}, "HSE06 against r²SCAN+rVV10": {"on_each_member's_sign": {"agree": 5, "disagree": 0}, "on_each_pair's_order": {"agree": 10, "disagree": 0}, "mean_difference": 0.846, "mean_absolute_difference_as_percent_of_the_mean_size": 24.6, "mean_absolute_difference_in_changes_between_members_as_percent_of_their_mean_size": 6.9}}}, {"quantity": "the barrier to uniform reversal by the layered hexagonal structure, in meV per formula unit", "methods_and_checks": ["DFT, from structures that the learned potential PET-MAD proposed. Each semilocal functional has its own relaxations, and any other method is a single point on those of r²SCAN+rVV10. A barrier is its top over the starting state, so it leaves out the larger climb from any lower structure on the way. Barriers have no measured values. The nearest checks against measurements follow, for r²SCAN+rVV10. The steepest slope of a uniform reversal's energy against its polarisation, in stress-free cells, against alloy films' coercive fields: 4.0 times as large on 9 values (mark 50%). This missed our marks. In clamped AlScN it's 6 times. Films switch by nuclei and moving walls. That slope's relative changes, against those of coercive fields: the changes are 39% off; 12 of 14 go the right way. This met our marks."], "members": [{"member": "AlN", "r²SCAN+rVV10": 238.8, "r²SCAN": 247.5, "PBEsol": 207.3, "LDA": 206.8, "HSE06": 237.2}, {"member": "GaN", "r²SCAN+rVV10": 481.3, "r²SCAN": 483.8, "PBEsol": 460.6, "LDA": 480.4, "HSE06": 479.5}, {"member": "Al0.75Sc0.25N", "r²SCAN+rVV10": 119.5, "r²SCAN": 128.6, "PBEsol": 88.9, "LDA": 83.5, "HSE06": 118.2}, {"member": "Al0.67Sc0.33N", "r²SCAN+rVV10": 95.3, "r²SCAN": 104.5, "PBEsol": 65.5, "LDA": 58.8, "HSE06": 94.2}, {"member": "Ga0.75Sc0.25N", "r²SCAN+rVV10": 261.4, "r²SCAN": 270.0, "PBEsol": 244.7, "LDA": 249.8, "HSE06": 268.0}], "agreement": {"margin": 2.0, "all methods": {"on_each_member's_sign": {"agree": 5, "disagree": 0}, "on_each_pair's_order": {"agree": 10, "disagree": 0}}, "r²SCAN against r²SCAN+rVV10": {"on_each_member's_sign": {"agree": 5, "disagree": 0}, "on_each_pair's_order": {"agree": 10, "disagree": 0}, "mean_difference": 7.62, "mean_absolute_difference_as_percent_of_the_mean_size": 3.2, "mean_absolute_difference_in_changes_between_members_as_percent_of_their_mean_size": 1.5}, "PBEsol against r²SCAN+rVV10": {"on_each_member's_sign": {"agree": 5, "disagree": 0}, "on_each_pair's_order": {"agree": 10, "disagree": 0}, "mean_difference": -25.9, "mean_absolute_difference_as_percent_of_the_mean_size": 10.8, "mean_absolute_difference_in_changes_between_members_as_percent_of_their_mean_size": 4.3}, "LDA against r²SCAN+rVV10": {"on_each_member's_sign": {"agree": 5, "disagree": 0}, "on_each_pair's_order": {"agree": 10, "disagree": 0}, "mean_difference": -23.4, "mean_absolute_difference_as_percent_of_the_mean_size": 9.8, "mean_absolute_difference_in_changes_between_members_as_percent_of_their_mean_size": 10.5}, "HSE06 against r²SCAN+rVV10": {"on_each_member's_sign": {"agree": 5, "disagree": 0}, "on_each_pair's_order": {"agree": 10, "disagree": 0}, "mean_difference": 0.16, "mean_absolute_difference_as_percent_of_the_mean_size": 1.0, "mean_absolute_difference_in_changes_between_members_as_percent_of_their_mean_size": 1.9}}}, {"quantity": "the barrier on the lowest free path found, in meV per formula unit", "methods_and_checks": ["DFT, from structures that the learned potential PET-MAD proposed. Each semilocal functional has its own relaxations, and any other method is a single point on those of r²SCAN+rVV10. A barrier is its top over the starting state, so it leaves out the larger climb from any lower structure on the way. On a free path the rows of atoms needn't reverse in step, so its barrier depends on the cell's size. The main method is r²SCAN+rVV10. The other methods have only the saddle that is highest in the main one. Barriers have no measured values. The nearest checks against measurements follow, for r²SCAN+rVV10. The steepest slope of a uniform reversal's energy against its polarisation, in stress-free cells, against alloy films' coercive fields: 4.0 times as large on 9 values (mark 50%). This missed our marks. In clamped AlScN it's 6 times. Films switch by nuclei and moving walls. That slope's relative changes, against those of coercive fields: the changes are 39% off; 12 of 14 go the right way. This met our marks."], "members": [{"member": "AlN", "r²SCAN+rVV10": 89.3, "r²SCAN": 85.7, "PBEsol": 87.4, "LDA": 90.9, "HSE06": 86.4}, {"member": "GaN", "r²SCAN+rVV10": 120.1, "r²SCAN": 113.8, "PBEsol": 112.9, "LDA": 120.8, "HSE06": 110.1}, {"member": "Al0.75Sc0.25N", "r²SCAN+rVV10": 68.4, "r²SCAN": 66.6, "PBEsol": 64.2, "LDA": 65.7, "HSE06": 65.4}, {"member": "Al0.67Sc0.33N", "r²SCAN+rVV10": 55.1, "r²SCAN": 53.4, "PBEsol": 51.8, "LDA": 52.4, "HSE06": 51.5}, {"member": "Ga0.75Sc0.25N", "r²SCAN+rVV10": 85.5, "r²SCAN": 81.0, "PBEsol": 79.6, "LDA": 84.9, "HSE06": 78.3}], "agreement": {"margin": 2.0, "all methods": {"on_each_member's_sign": {"agree": 5, "disagree": 0}, "on_each_pair's_order": {"agree": 10, "disagree": 0}}, "r²SCAN against r²SCAN+rVV10": {"on_each_member's_sign": {"agree": 5, "disagree": 0}, "on_each_pair's_order": {"agree": 10, "disagree": 0}, "mean_difference": -3.58, "mean_absolute_difference_as_percent_of_the_mean_size": 4.3, "mean_absolute_difference_in_changes_between_members_as_percent_of_their_mean_size": 7.9}, "PBEsol against r²SCAN+rVV10": {"on_each_member's_sign": {"agree": 5, "disagree": 0}, "on_each_pair's_order": {"agree": 10, "disagree": 0}, "mean_difference": -4.5, "mean_absolute_difference_as_percent_of_the_mean_size": 5.4, "mean_absolute_difference_in_changes_between_members_as_percent_of_their_mean_size": 8.7}, "LDA against r²SCAN+rVV10": {"on_each_member's_sign": {"agree": 5, "disagree": 0}, "on_each_pair's_order": {"agree": 10, "disagree": 0}, "mean_difference": -0.74, "mean_absolute_difference_as_percent_of_the_mean_size": 2.0, "mean_absolute_difference_in_changes_between_members_as_percent_of_their_mean_size": 8.0}, "HSE06 against r²SCAN+rVV10": {"on_each_member's_sign": {"agree": 5, "disagree": 0}, "on_each_pair's_order": {"agree": 10, "disagree": 0}, "mean_difference": -5.34, "mean_absolute_difference_as_percent_of_the_mean_size": 6.4, "mean_absolute_difference_in_changes_between_members_as_percent_of_their_mean_size": 12.2}}}, {"quantity": "the polarisation that reverses by the layered hexagonal structure, in μC/cm²", "methods_and_checks": ["DFT, from structures that the learned potential PET-MAD proposed. Each semilocal functional has its own relaxations, and any other method is a single point on those of r²SCAN+rVV10. The nearest checks against measurements follow, for r²SCAN+rVV10. The polarisation, against the remanent one of AlScN, AlBN, AlYN, AlGdN, GaScN and ZnMgO films: 7% off on 15 values (mark 10%); the changes are 37% off; 6 of 6 go the right way. This met our marks."], "members": [{"member": "AlN", "r²SCAN+rVV10": 136.0, "r²SCAN": 135.8, "PBEsol": 134.8, "LDA": 137.0}, {"member": "GaN", "r²SCAN+rVV10": 135.3, "r²SCAN": 134.7, "PBEsol": 134.9, "LDA": 137.7}, {"member": "Al0.75Sc0.25N", "r²SCAN+rVV10": 116.5, "r²SCAN": 117.0, "PBEsol": 115.1, "LDA": 116.1}, {"member": "Al0.67Sc0.33N", "r²SCAN+rVV10": 109.6, "r²SCAN": 110.4, "PBEsol": 107.5, "LDA": 107.6}, {"member": "Ga0.75Sc0.25N", "r²SCAN+rVV10": 121.4, "r²SCAN": 121.2, "PBEsol": 121.5, "LDA": 123.6}], "agreement": {"margin": 0.3, "all methods": {"on_each_member's_sign": {"agree": 5, "disagree": 0}, "on_each_pair's_order": {"agree": 9, "disagree": 1}}, "r²SCAN against r²SCAN+rVV10": {"on_each_member's_sign": {"agree": 5, "disagree": 0}, "on_each_pair's_order": {"agree": 10, "disagree": 0}, "mean_difference": 0.06, "mean_absolute_difference_as_percent_of_the_mean_size": 0.4, "mean_absolute_difference_in_changes_between_members_as_percent_of_their_mean_size": 4.9}, "PBEsol against r²SCAN+rVV10": {"on_each_member's_sign": {"agree": 5, "disagree": 0}, "on_each_pair's_order": {"agree": 9, "disagree": 0, "too_close_to_tell": 1}, "mean_difference": -1.0, "mean_absolute_difference_as_percent_of_the_mean_size": 0.8, "mean_absolute_difference_in_changes_between_members_as_percent_of_their_mean_size": 7.5}, "LDA against r²SCAN+rVV10": {"on_each_member's_sign": {"agree": 5, "disagree": 0}, "on_each_pair's_order": {"agree": 9, "disagree": 1}, "mean_difference": 0.64, "mean_absolute_difference_as_percent_of_the_mean_size": 1.3, "mean_absolute_difference_in_changes_between_members_as_percent_of_their_mean_size": 15.9}}}]}